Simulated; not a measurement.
{"step": "Ta(NH2)F5* + H* → Ta(NH2)F4* + HF*", "face": "ε-TaN(10-11)", "about": "Part of a network of reactions for the thermal atomic layer deposition of TaN on itself. The slab was cut from the crystal at rev-vdW-DF2's lattice (a = 5.210, c = 2.913 Å), and is 9.2 Å thick, with its lowest 58% of atoms held and N outermost. In rev-vdW-DF2 it had the lowest surface energy of 12 endings with the film's own formula, of 4 low-index faces that aren't polar, each in its smallest cell. In rev-vdW-DF2's tests of this slab with Cl, CO and an adatom, a finer k-mesh than the energies' moved an energy of adsorption by up to 0.02 eV (0.7%), a wider cell (where the site was the same) by 0.006 eV (0.3%), and more held layers by 0.03 eV (1.1%), where the percentages are of those energies' mean size. Vibrations are taken on a rigid slab, so by the reduced mass the stretch of a bond to one of its N, other than H's, can be a quarter or more too low. The film is taken to be this form of the crystal, though it may grow in another, or be amorphous.", "method": "Plane-wave PAW DFT in our DFT code. rev-vdW-DF2 made the structures and vibrations, from starts that learned potentials proposed, and r²SCAN+rVV10, optB88-vdW and RPBE are single points on those structures. optB88-vdW is close kin to rev-vdW-DF2, so their agreement shows little, and RPBE has no dispersion, so it binds large fragments too weakly. A star marks what is adsorbed. Each fragment is alone in its cell on a clean face, where a film that grows is crowded and rough. Energies are electronic, with no zero-point energy unless they say so. The slab is Ta48N48, with its lowest 56 atoms held, in a cell of 1.12 nm² by 25 Å, with a dipole correction. Its k-mesh is 2×2 shifted for structures and 3×3 shifted for energies, which are extrapolated from a Gaussian smearing of 0.2 eV. Each energy had a search for lower electronic states. rev-vdW-DF2's also tested for a magnet, and the other methods have spin only where it found one. Wavenumbers are with the slab held still, so by the reduced mass the stretch of a bond to one of its atoms is too low, by up to about half where that atom is much the lighter. Reactants and products are each at their lowest found, and apart, from runs that aren't among those timed here. Atoms count as bonded within 1.22 times the sum of their covalent radii plus 0.1 Å, and hollows of different stacking aren't told apart.", "search": "The learned potential PET-MAD began 36 scans and 80 guesses with the bonds half made, and refined the lowest. Another learned potential climbed from 32 copies of the lowest tops. A second search began from a low pose of Ta(NH2)F5* that DFT had relaxed. DFT tried 1 of the lowest paths, and a lower one may exist. Moves between sites and conformers are taken to be faster than the step. One calculator jumped between all these structures, which is the likely cause of any warning on its trajectory's energy.", "known_errors": ["Against 15 barriers of small molecules on Ru, Rh, Ir and NiAl, derived from measurements (three are those of functionals that match molecular beams, one of them RPBE), the mean absolute error was 0.41 eV (46% of the mean size) in rev-vdW-DF2, 0.50 (55%) in r²SCAN+rVV10, 0.35 (39%) in optB88-vdW and 0.16 (18%) in RPBE. On average rev-vdW-DF2 put the 7 from the gas 0.56 eV (77%) too low, the 5 splittings on the surface 0.29 eV (31%) too low and the 3 recombinations 0.28 eV (22%) too high. In rev-vdW-DF2, 29 differences between them of over 0.2 eV (0.87 on average) were 58% off, and 86% had the right sign. So rev-vdW-DF2 missed our pass mark (0.2 eV and 25%, with differences under 50% off and 85% right in sign). RPBE met it. Trends between faces are barely tested. No measured case had a halogen, a precursor or a large ligand, or was on Mo or a silicide.", "In all 26 whole reactions that were checked against tabulated enthalpies (of metal halides, carbonyls and RuO₄), all four methods put the way from the gaseous precursor to the film too far uphill, by a mean 1.6 to 1.9 eV a molecule (47% to 57% of the mean size). Their spread doesn't show this error, and how it's shared among the steps is unknown.", "A random 162 steps were searched again on PET-MAD alone, about three times as hard and from another seed. In rev-vdW-DF2 its top was over 0.1 eV lower (about 14% of a typical barrier) in 24, and that much higher in 11. Only 10 of the lower ones were converged saddles that lead to the products, and those were at most 0.5 eV lower.", "As a test of the program alone, VASP made r²SCAN+rVV10 single points on the same structures for 1099 steps of smaller fragments without spin. Its barriers differed from our DFT code's by a mean 0.004 eV (0.6% of their mean size), and by at most 0.03."], "outcome": "On the lowest proposed path DFT couldn't converge this step's saddle, so the barrier is only an estimate, which may be too high or too low. The top is no stationary point: DFT relaxed it with its reacting coordinates held where PET-MAD's path was highest, and with springs on any other bond within the adsorbate that was about to part. ", "in_rev-vdW-DF2": {"apart": {"Ta(NH2)F5*": "Ta to 2 N and 4 Ta; F to 1 Ta; F to 2 Ta (×2); N to 1 Ta", "H*": "H to 2 Ta", "Ta(NH2)F4*": "Ta to 1 N and 4 Ta; F to 1 Ta (×2); N to 1 Ta"}, "at_the_top": {"bonds_to_the_slab_Å": {"Ta1–N(s)": [2.13], "Ta1–Ta(s)": [3.12, 3.37], "F5–Ta(s)": [2.05], "F6–Ta(s)": [2.16], "N7–Ta(s)": [2.27, 2.29], "H10–Ta(s)": [1.89, 2.2]}, "own_bonds_Å": {"Ta1–F2": 1.89, "Ta1–F3": 1.87, "Ta1–F4": 1.9, "Ta1–F5": 2.11, "Ta1–F6": 2.28, "Ta1–N7": 2.31}, "bader_charge_e": -1.33, "bader_charges_e": {"Ta1": 2.95, "F2": -0.65, "F3": -0.61, "F4": -0.64, "F5": -0.7, "F6": -0.75, "N7": -1.35}, "work_function_eV": {"clean": 4.28, "with_it": 5.21}, "d_band_centre_of_the_bonded_atoms_when_clean_eV": 0.9, "largest_move_of_a_slab_atom_Å": 0.2, "wavenumbers_cm-1": "37 62 78 109 114 134 167 198 223 238 276 312 333 348 360 375 444 467 585 593 614 630 657 909 992 1075 1445 1456 3122 3360"}}, "notes": ["HF* has no energy, as it relaxed to F* + H*."], "doubts": ["Some of these results are doubtful; see the notes after them."], "notes_on_the_results": {"doubts": ["Ta(NH2)F5* is 0.27 eV higher in rev-vdW-DF2 in the lowest pose found with no bond past the usual limit.", "No minimum was found for HF on this face, so the barrier leaves out the products. With HF as a gas they lie 1.80 eV above the reactants in rev-vdW-DF2, and 0.28 eV above this top, so freeing it takes at least that much more."]}, "run_times": ["a search for a fragment's poses with the learned potential PET-MAD (105 atoms): 1,053 s on 16 vCPUs (AMD EPYC).", "a search for a step's saddles with the learned potential PET-MAD, 2 runs (106 atoms): 3,459 to 3,760 s each on 16 vCPUs (AMD EPYC, Intel Xeon).", "rev-vdW-DF2 search for a saddle and its ends in our DFT code, with the learned potential PET-MAD choosing the steps, 2 runs (106 atoms): 3,696 to 9,196 s each on 16 vCPUs (Intel Xeon).", "rev-vdW-DF2 relaxation of a slab in our DFT code (96 atoms): 72 s on 16 vCPUs (AMD EPYC).", "rev-vdW-DF2 single point on a slab in our DFT code, with a search for lower electronic states, 3 runs (96 to 106 atoms): 51 to 1,028 s each on 16 vCPUs (Intel Xeon).", "r²SCAN+rVV10 single point on a slab in our DFT code, with a search for lower electronic states, 2 runs (96 to 106 atoms): 393 to 514 s each on 16 vCPUs (Intel Xeon).", "optB88-vdW single point on a slab in our DFT code, with a search for lower electronic states, 2 runs (96 to 106 atoms): 78 to 284 s each on 16 vCPUs (AMD EPYC, Intel Xeon).", "RPBE single point on a slab in our DFT code, with a search for lower electronic states, 2 runs (96 to 106 atoms): 124 to 153 s each on 16 vCPUs (Intel Xeon).", "searches for saddles and their ends with a learned potential, and not DFT (106 atoms): 29 s on one shared H100.", "rev-vdW-DF2 relaxation of a held top in our DFT code, with the learned potential PET-MAD choosing the steps (106 atoms): 126 s on 16 vCPUs (AMD EPYC).", "rev-vdW-DF2 force constants of an adsorbate by finite differences in our DFT code, 2 runs (106 atoms): 727 to 1,421 s each on 16 vCPUs (AMD EPYC, Intel Xeon)."]}